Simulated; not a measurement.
{"formula": "NaRhZrO4", "space_group": "Imma", "property": "relaxed structure and formation energy", "method": {"name": "r²SCAN", "program": "dft", "known_error": "On oxides and halides in our tests, it missed measured formation enthalpies by 0.07 eV per atom and volumes by 1% on average. Its competing phases and elements may have used any of our builds. Put on one zero, their energies agreed within 0.13 meV per atom in nine of ten, but about one magnetic run in fifty ended in another state."}, "notes": ["A learned potential took the relaxation's first steps, and DFT finished it. No distortion of lower symmetry was looked for, except any that an order of spins or orbitals brings, so the crystal may be unstable against one.", "The hull is built from a list of measured and predicted phases of these elements, in the same method. Most of those were relaxed by a learned potential and then loosely by DFT, which in a few left the potential's cell as it was.", "In our tests the cohesive energies of 22 transition metals missed by 0.4 eV per atom on average, and a compound carries its elements' errors in proportion.", "A label such as O1 counts that element's sites, in the structure's order.", "The formation energy is relative to bcc Na, fcc Rh, ω-Zr (lower in r²SCAN than its usual form) and O₂ molecules.", "Our list of phases has no other structure of this formula, so none was compared.", "In our tests on compounds of Rh, Ir, Pd, Pt or Au with oxygen or a halogen, the gap in r²SCAN was typically 30 to 50% narrower than HSE06's, which may itself be too wide."], "values": {"formation_energy_eV_per_atom": -2.268, "energy_above_hull_meV_per_atom": 107, "cohesive_energy_eV_per_atom": 5.64, "band_gap_eV": 1.54, "gap_is_direct": false, "least_direct_gap_eV": 1.57, "density_g_per_cm3": 5.23, "volume_Å3_per_atom": 12.75, "magnetic_order": "none", "dimensions_of_bonding": 3, "is_polar": false, "nearest_neighbours_Å": {"Rh–O": 2.08, "Zr–O": 2.11, "Na–O": 2.16}, "neighbours": {"Na": "4 O (2 at 2.16 and 2 at 2.26 Å) [NaO₄ tetrahedron, angles 104 to 123°]", "Rh": "6 O (4 at 2.08 and 2 at 2.09 Å) [RhO₆ octahedron, angles 78 to 102°]", "Zr": "6 O at 2.11 Å [ZrO₆ octahedron, angles 79 to 101°]", "O1": "2 Rh at 2.08 Å, 1 Zr at 2.11 Å and 1 Na at 2.26 Å", "O2": "1 Rh at 2.09 Å, 2 Zr at 2.11 Å and 1 Na at 2.16 Å"}, "shortest_distances_of_other_pairs_Å": {"Rh–Zr": 3.12, "Rh–Rh": 3.23, "Zr–Zr": 3.26, "Na–Rh": 3.5, "Na–Zr": 3.62, "Na–Na": 3.82}, "lowest_mixture_of_other_formulas": [{"formula": "NaRhO2", "space_group": "R-3m", "share_of_atoms": 0.571, "formation_energy_eV_per_atom": -1.351, "structure_is_from": "the Materials Project"}, {"formula": "ZrO2", "space_group": "P2_1/c", "share_of_atoms": 0.429, "formation_energy_eV_per_atom": -3.742, "structure_is_from": "the Materials Project"}], "energy_above_that_mixture_meV_per_atom": 107}, "structure": {"cell": {"a": 6.469, "b": 6.528, "c": 8.451}, "sites": [["Na", "4e", 0, 0.25, 0.6178], ["Rh", "4c", 0.25, 0.25, 0.25], ["Zr", "4a", 0, 0, 0], ["O", "8h", 0, 0.0485, 0.2469], ["O", "8i", 0.2067, 0.25, 0.0043]], "relaxed_in": "r²SCAN", "before_relaxation": {"source": "a calculated one from the Alexandria database", "space_group": "Imma", "cell": {"a": 6.582, "b": 6.59, "c": 8.549}, "sites": [["Na", "4e", 0, 0.25, 0.6155], ["Rh", "4c", 0.25, 0.25, 0.25], ["Zr", "4a", 0, 0, 0], ["O", "8h", 0, 0.0488, 0.2476], ["O", "8i", 0.2064, 0.25, 0.0036]]}}, "notes_on_the_results": {"notes": ["Through its 4 O, Na shares corners with 6 Rh and 6 Zr. Through its 6 O, Rh shares edges with 2 Rh and 4 Zr, and corners with 6 Na. Through its 6 O, Zr shares edges with 4 Rh and 2 Zr, and corners with 6 Na.", "No moments survive from a start with parallel spins.", "The band gap is indirect, from the zone-boundary point k = (0, 0, 1) to a point near k = (0.4, 0.53, 0). The least direct gap lies at the zone-boundary point k = (0, 0, 1). Here k is in the reciprocal axes of the conventional cell."]}, "run_times": {"relaxation_and_ground_state": ["The learned potential PET-MAD, first guess at the structure, which DFT may not use (14 atoms): 15 s on 4 vCPUs (AMD EPYC).", "r²SCAN single point, 2 runs (14 atoms): 11 s (4×4×4 k-mesh, spin-polarised) and 12 s (192 k-points) on 4 vCPUs (Intel Xeon).", "r²SCAN relaxation (14 atoms, 4×4×4 k-mesh, 6 steps): 14 s on 4 vCPUs (Intel Xeon).", "r²SCAN single point with band energies, 2 runs (14 atoms, 4×4×4 k-mesh): 8 s (bands at 14 k-points) and 12 s (bands at 76 k-points) on 4 vCPUs (Intel Xeon).", "Together these used 4.8 vCPU-minutes."]}}